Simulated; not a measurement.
{"material": "amorphous SiO₂/largely crystalline HfO₂ with an oxide layer of 75% Tc and 25% Te", "family": "dipole layers between amorphous silica and largely crystalline hafnia", "design": {"dopant": "Te", "codopant": "Tc", "share": 75}, "added_cations_1e14_per_cm2": {"Tc": 5.44, "Te": 1.81}, "method": "Learned potentials made this structure. NEP89 quenched the two films, and PET-MAD relaxed them, and then, with every mass set to 25 u, melted the middle of the stack at 5000 K, held it at 3200 K for 4.5 ps, cooled it to 1400 K in 9 ps and then to 100 K, and relaxed it. r²SCAN at 500 eV (PAW, Γ point, dipole correction) then relaxed it for up to 12 steps, towards 0.12 eV/Å. Atoms tagged 0 stayed where the potentials put them, and those tagged 2 moved as one body. The undoped stacks' and crystalline oxides' values were calculated beforehand in the DFT code, with the same PAW files. A threshold shift is the vacuum step of a blank, which is the same stack with a layer of HfO₂, less this stack's. In trials with Tc alone, no chain of bonds joined the silica to the hafnia in 8 of 11 cells. The shift of such a cell is that of two separate faces with the oxide between them, and not of a bonded gate stack.", "check_against_measurements": "This method missed its check: for six elements, differences between mean shifts were 0.32 V off, where 0.25 was allowed and predicting no change gives 0.44. That supports a large change's direction, and not its size. The other quantities are unchecked. No measured shift was compared for Tc. No measured shift was compared for Te.", "limits": "There is no silicon channel, gate metal or fixed charge, and the layer was put at the interface by hand. The potentials have no explicit long-range electrostatics. PET-MAD's energies favour large dipoles more than r²SCAN's do, so it probably exaggerates differences between layers. The slab's free faces can set its gap. The melt's height is fixed by an assumed volume for each oxide, which the added thickness mostly repeats.", "note": "This is one small glass. Its step scatters from glass to glass by 0.6 to 1.2 V, depending on the layer, so only the mean of many is a prediction. A state's shares are as the DFT code divides it among the atoms, and another division would give other shares.", "zero_of_the_shifts": "The blank only adds HfO₂ to HfO₂, which should shift nothing, yet its vacuum step lies 0.26 ± 0.05 V from that of the stack with no layer, for an unknown cause. So the zero of these shifts is unsure by about that much, and those from the blank were mostly more negative than the measured ones.", "left_out_of_the_mean_because": "the gap was under 0.2 eV", "r2SCAN": {"vacuum_step_hafnia_less_silica_eV": -1.661, "slab_gap_eV": 0.017, "highest_filled_state_shares": {"Si": 0.04, "O": 0.95, "Hf": 0.0, "Te": 0.0, "Tc": 0.0}, "lowest_empty_state_shares": {"Si": 0.0, "O": 0.45, "Hf": 0.01, "Te": 0.0, "Tc": 0.54}, "threshold_shift_V": 0.243, "largest_force_left_eV_per_angstrom": 0.101, "dopants": {"Tc": {"effective_coordination_number": 3.99, "oxygen_bond_angstrom": 1.731, "share_of_its_oxygens_on_Si": 0.12, "share_of_its_oxygens_on_Hf": 0.36}, "Te": {"effective_coordination_number": 3.33, "oxygen_bond_angstrom": 1.915, "share_of_its_oxygens_on_Si": 0.86, "share_of_its_oxygens_on_Hf": 0.0}}, "Si_O_Si_bridges": 41, "oxygens_on_one_Si": 14, "O_O_bonds": 0}, "structure_from_the_learned_potentials": {"cell_angstrom": [10.5, 10.5, 32.0], "elements": "Si O O Si Si Si Si O O Si Si O Si O O O O O O Si O O Si O O O O Si O Si O Si O O O O O O Si O O O Si O Si O Si Si O Si O Si Si O O Si O O O O O O O Si O Si O O O O O O O O O Hf Hf Hf O O O Hf O Hf O Hf O Hf Hf Hf O O O Hf O O Hf Hf O O Hf Hf O O O Hf O O Hf O O Hf O O O O O Hf Hf O O Hf O O Hf O O Hf Hf O O O O O O O O O O O Hf O O O O Te O O O O O O Tc O O O Te O O O Tc O O O O O O Tc Tc O O Tc O O O Tc O", "tags": "000110000011010101110110011001011111011101001111100011011110010010101010121212222212222122112112112121211122111211212122112212222111211211211122111111111111111111111111111111111", "positions_angstrom": [[0.76, 0.581, 6.046], [4.452, 4.374, 8.212], [8.65, 3.185, 6.936], [3.733, 3.716, 12.267], [8.435, 2.794, 12.996], [4.683, 7.5, 6.746], [5.706, 1.906, 6.139], [0.191, 9.733, 6.753], [2.17, 0.05, 5.394], [8.631, 1.666, 6.346], [7.011, 7.2, 11.058], [3.147, 8.352, 10.371], [9.533, 9.768, 7.896], [7.483, 1.501, 12.82], [4.379, 6.017, 6.133], [0.779, 2.194, 15.881], [1.183, 1.844, 6.972], [1.611, 0.454, 11.074], [7.621, 3.974, 13.747], [10.393, 1.24, 14.875], [5.341, 3.475, 5.874], [5.389, 9.917, 9.518], [6.456, 4.942, 13.204], [3.704, 10.429, 7.649], [3.813, 7.754, 8.102], [4.103, 10.23, 11.767], [8.167, 8.126, 11.73], [9.352, 4.511, 7.539], [2.787, 3.875, 6.236], [6.354, 10.436, 18.237], [4.206, 8.718, 5.756], [8.128, 9.836, 15.871], [10.142, 9.986, 9.394], [2.456, 8.237, 13.56], [2.035, 3.414, 17.886], [9.615, 0.005, 11.923], [7.197, 1.58, 5.596], [5.6, 8.006, 11.288], [3.222, 4.413, 9.292], [6.848, 5.803, 11.898], [8.646, 0.603, 7.589], [3.874, 4.049, 10.708], [1.56, 3.396, 7.183], [2.054, 3.38, 8.728], [2.554, 7.482, 9.095], [8.331, 8.467, 16.666], [9.973, 3.495, 10.443], [3.158, 0.955, 11.245], [1.104, 7.831, 8.626], [7.62, 7.162, 7.894], [9.89, 1.242, 5.353], [4.726, 0.668, 8.679], [4.552, 9.073, 10.693], [3.276, 2.156, 12.333], [8.622, 8.436, 7.892], [0.05, 0.45, 10.603], [7.215, 6.88, 9.47], [3.821, 1.424, 9.815], [6.172, 6.002, 14.448], [9.582, 4.357, 9.135], [0.354, 4.46, 6.904], [8.811, 3.454, 11.567], [4.675, 0.869, 5.419], [4.265, 4.461, 6.588], [0.784, 4.164, 11.143], [3.661, 10.243, 6.024], [2.619, 5.886, 9.492], [8.454, 5.859, 7.31], [2.105, 3.382, 20.661], [5.608, 1.663, 7.756], [9.718, 2.257, 13.853], [6.298, 7.531, 7.008], [3.969, 4.98, 18.872], [6.604, 1.604, 26.644], [5.004, 8.67, 22.982], [5.166, 1.603, 25.119], [6.026, 1.574, 21.104], [10.421, 5.098, 25.114], [6.278, 10.352, 24.832], [9.049, 5.097, 26.583], [3.752, 6.858, 24.639], [10.416, 1.602, 25.116], [7.035, 0.164, 16.766], [5.163, 8.604, 25.124], [3.75, 10.356, 24.636], [7.751, 10.351, 26.217], [9.01, 3.342, 24.631], [3.347, 7.002, 22.606], [7.754, 6.85, 26.217], [7.754, 3.347, 26.215], [6.301, 6.814, 17.31], [7.864, 8.253, 22.218], [3.793, 8.608, 26.596], [0.67, 1.622, 21.366], [4.644, 10.101, 20.765], [9.004, 6.852, 24.632], [3.39, 10.442, 22.488], [8.934, 10.101, 22.487], [1.352, 8.603, 26.644], [2.516, 5.186, 22.651], [2.501, 6.852, 26.221], [8.934, 3.59, 22.479], [6.287, 3.351, 24.823], [9.874, 1.599, 23.006], [1.937, 0.409, 17.653], [3.426, 3.476, 22.6], [1.038, 3.35, 24.824], [6.61, 5.098, 26.644], [3.248, 10.139, 19.167], [4.832, 9.908, 18.017], [1.014, 0.223, 14.222], [2.503, 3.35, 26.218], [1.685, 8.641, 16.148], [2.431, 8.738, 22.555], [1.03, 6.852, 24.831], [7.092, 0.058, 21.76], [1.028, 10.353, 24.83], [9.447, 6.863, 22.32], [2.499, 10.354, 26.22], [9.045, 8.602, 26.587], [2.289, 0.503, 20.672], [6.159, 8.527, 21.204], [3.794, 1.603, 26.593], [3.759, 3.349, 24.635], [6.156, 5.192, 21.194], [6.279, 6.853, 24.833], [1.357, 5.1, 26.644], [10.415, 8.603, 25.116], [5.17, 5.1, 25.12], [6.874, 6.869, 20.061], [4.637, 3.338, 20.842], [9.421, 7.094, 20.232], [9.0, 10.353, 24.63], [10.207, 5.104, 23.038], [4.838, 1.556, 22.86], [6.605, 8.602, 26.647], [2.2, 1.746, 22.808], [10.204, 8.606, 23.056], [1.352, 1.606, 26.645], [8.644, 5.606, 17.856], [8.16, 7.572, 18.546], [10.048, 0.043, 20.956], [3.798, 5.101, 26.589], [9.044, 1.597, 26.59], [6.397, 1.268, 19.153], [7.758, 10.055, 12.368], [3.758, 1.925, 18.639], [10.433, 5.114, 13.766], [7.128, 3.037, 21.772], [9.993, 3.15, 20.917], [7.884, 5.43, 22.13], [5.09, 4.904, 22.965], [7.783, 4.076, 17.972], [10.254, 8.152, 18.385], [10.241, 1.95, 10.083], [3.89, 6.204, 16.131], [1.053, 5.582, 12.457], [10.334, 8.085, 14.223], [6.778, 4.2, 19.401], [8.895, 2.823, 18.044], [0.81, 7.314, 19.548], [9.435, 0.33, 15.783], [5.175, 8.462, 15.399], [6.787, 3.853, 16.635], [7.792, 9.574, 14.243], [7.082, 9.239, 19.15], [2.264, 8.394, 19.357], [5.396, 6.867, 15.842], [1.262, 8.902, 14.545], [1.174, 5.863, 18.812], [4.767, 6.845, 21.203], [2.266, 1.955, 16.885], [3.564, 1.979, 15.85], [0.996, 6.972, 21.295], [5.155, 4.02, 12.974], [3.313, 3.532, 19.378], [2.673, 4.671, 13.053]]}, "structure_after_r2SCAN": {"cell_angstrom": [10.5, 10.5, 32.0], "elements": "Si O O Si Si Si Si O O Si Si O Si O O O O O O Si O O Si O O O O Si O Si O Si O O O O O O Si O O O Si O Si O Si Si O Si O Si Si O O Si O O O O O O O Si O Si O O O O O O O O O Hf Hf Hf O O O Hf O Hf O Hf O Hf Hf Hf O O O Hf O O Hf Hf O O Hf Hf O O O Hf O O Hf O O Hf O O O O O Hf Hf O O Hf O O Hf O O Hf Hf O O O O O O O O O O O Hf O O O O Te O O O O O O Tc O O O Te O O O Tc O O O O O O Tc Tc O O Tc O O O Tc O", "tags": "000110000011010101110110011001011111011101001111100011011110010010101010121212222212222122112112112121211122111211212122112212222111211211211122111111111111111111111111111111111", "positions_angstrom": [[0.76, 0.581, 6.046], [4.452, 4.374, 8.212], [8.65, 3.185, 6.936], [3.733, 3.766, 12.266], [8.441, 2.823, 12.874], [4.683, 7.5, 6.746], [5.706, 1.906, 6.139], [0.191, 9.733, 6.753], [2.17, 0.05, 5.394], [8.631, 1.666, 6.346], [7.053, 7.229, 11.025], [3.223, 8.328, 10.406], [9.533, 9.768, 7.896], [7.547, 1.494, 12.806], [4.379, 6.017, 6.133], [0.936, 2.416, 15.532], [1.183, 1.844, 6.972], [1.689, 0.453, 11.015], [7.655, 3.999, 13.66], [10.621, 1.378, 14.513], [5.341, 3.475, 5.874], [5.399, 9.919, 9.506], [6.497, 4.984, 13.132], [3.704, 10.429, 7.649], [3.813, 7.754, 8.102], [4.158, 10.276, 11.763], [8.249, 8.154, 11.617], [9.352, 4.511, 7.539], [2.787, 3.875, 6.236], [6.658, 10.798, 17.853], [4.206, 8.718, 5.756], [8.339, 10.015, 15.519], [10.187, 9.992, 9.368], [2.706, 8.389, 13.307], [2.272, 3.844, 17.402], [9.721, 0.026, 11.876], [7.197, 1.58, 5.596], [5.673, 8.066, 11.329], [3.217, 4.413, 9.279], [6.9, 5.815, 11.816], [8.646, 0.603, 7.589], [3.859, 4.103, 10.708], [1.56, 3.396, 7.183], [2.054, 3.38, 8.728], [2.61, 7.486, 9.141], [8.496, 8.666, 16.34], [9.979, 3.497, 10.422], [3.213, 0.995, 11.234], [1.12, 7.848, 8.763], [7.62, 7.162, 7.894], [9.89, 1.242, 5.353], [4.726, 0.668, 8.679], [4.606, 9.101, 10.716], [3.306, 2.196, 12.321], [8.622, 8.436, 7.892], [0.133, 0.471, 10.552], [7.184, 6.89, 9.444], [3.866, 1.467, 9.808], [6.258, 6.125, 14.309], [9.582, 4.357, 9.135], [0.354, 4.46, 6.904], [8.717, 3.455, 11.419], [4.675, 0.869, 5.419], [4.265, 4.461, 6.588], [0.756, 4.158, 11.184], [3.661, 10.243, 6.024], [2.585, 5.885, 9.456], [8.454, 5.859, 7.31], [2.369, 3.824, 20.13], [5.608, 1.663, 7.756], [9.872, 2.381, 13.544], [6.298, 7.531, 7.008], [4.187, 5.382, 18.368], [6.986, 2.035, 26.226], [5.359, 9.117, 22.567], [5.548, 2.034, 24.701], [6.41, 1.971, 20.709], [10.804, 5.529, 24.696], [6.66, 10.783, 24.414], [9.431, 5.528, 26.165], [4.134, 7.289, 24.221], [10.798, 2.033, 24.698], [7.348, 0.473, 16.386], [5.546, 9.035, 24.706], [4.132, 10.787, 24.218], [8.134, 10.782, 25.798], [9.393, 3.774, 24.213], [3.689, 7.418, 22.194], [8.136, 7.282, 25.799], [8.137, 3.779, 25.796], [6.322, 7.11, 17.054], [8.237, 8.687, 21.792], [4.175, 9.039, 26.178], [1.01, 2.033, 20.928], [4.998, 10.505, 20.358], [9.386, 7.284, 24.214], [3.764, 10.859, 22.083], [9.311, 10.519, 22.082], [1.734, 9.034, 26.226], [2.868, 5.589, 22.225], [2.884, 7.284, 25.803], [9.306, 4.007, 22.073], [6.669, 3.782, 24.405], [10.256, 2.025, 22.581], [2.269, 0.837, 17.298], [3.771, 3.892, 22.229], [1.42, 3.781, 24.406], [6.992, 5.53, 26.226], [3.575, 10.484, 18.782], [5.133, 10.3, 17.61], [1.329, 0.427, 13.915], [2.885, 3.781, 25.8], [2.092, 8.951, 15.898], [2.793, 9.168, 22.104], [1.413, 7.283, 24.412], [7.476, 0.491, 21.347], [1.411, 10.785, 24.412], [9.82, 7.28, 21.929], [2.881, 10.785, 25.802], [9.427, 9.034, 26.169], [2.68, 0.975, 20.232], [6.51, 8.935, 20.811], [4.176, 2.034, 26.175], [4.142, 3.78, 24.217], [6.553, 5.604, 20.834], [6.661, 7.284, 24.415], [1.74, 5.531, 26.226], [10.798, 9.034, 24.698], [5.552, 5.531, 24.702], [7.223, 7.24, 19.711], [4.934, 3.755, 20.376], [9.77, 7.408, 19.841], [9.383, 10.784, 24.212], [10.586, 5.516, 22.61], [5.204, 1.995, 22.424], [6.987, 9.033, 26.229], [2.562, 2.189, 22.373], [10.582, 9.03, 22.632], [1.734, 2.037, 26.227], [8.819, 5.972, 17.397], [8.473, 7.912, 18.208], [10.415, 0.448, 20.53], [4.18, 5.532, 26.171], [9.426, 2.028, 26.171], [6.696, 1.652, 18.74], [7.853, 10.103, 12.146], [4.081, 2.397, 18.123], [10.448, 5.214, 13.756], [7.477, 3.476, 21.353], [10.321, 3.547, 20.479], [8.252, 5.849, 21.78], [5.445, 5.295, 22.548], [7.982, 4.435, 17.546], [10.528, 8.563, 18.012], [10.306, 1.966, 10.053], [3.903, 6.499, 15.852], [1.054, 5.618, 12.428], [10.63, 8.266, 14.106], [7.056, 4.58, 19.024], [9.099, 3.189, 17.57], [1.117, 7.699, 19.13], [9.719, 0.394, 15.382], [5.282, 8.692, 15.047], [6.889, 4.175, 16.303], [7.915, 9.616, 13.975], [7.376, 9.605, 18.776], [2.587, 8.77, 18.917], [5.437, 7.116, 15.586], [1.566, 9.107, 14.309], [1.478, 6.273, 18.355], [5.116, 7.253, 20.816], [2.453, 2.372, 16.484], [3.721, 2.433, 15.414], [1.383, 7.362, 20.862], [5.159, 4.103, 12.95], [3.678, 3.914, 18.976], [2.64, 4.679, 13.05]]}, "run_times": ["melt and quench of 2 cells with the learned potential PET-MAD, 64 runs (177 atoms): 2,347 to 5,969 s each on 4 vCPUs (AMD EPYC, Intel Xeon).", "r²SCAN relaxation, 125 runs (177 atoms): 145 to 1,381 s each on 16 vCPUs (AMD EPYC, Intel Xeon).", "HSE06 single point, 3 runs (177 atoms): 746 to 1,164 s each on 16 vCPUs (AMD EPYC)."]}